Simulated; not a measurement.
{"formula": "Hf3Co2Si3", "space_group": "Cmcm", "property": "orbital make-up of the electronic states", "method": {"name": "r²SCAN, with Löwdin's projections of the states", "program": "our DFT code", "known_error": "In our tests on 61 crystals, our DFT code and VASP agreed within 0.05 eV on a centre and 1 point on a share nine times in ten, but another choice of orbitals often changes a share by 10 to 60% of itself, and typically moves a centre by 0.1 eV, or by 0.3 for an early metal's d and 0.7 for a metal's p."}, "notes": ["Our DFT code projects the states on free atoms' orbitals, made orthogonal by Löwdin's method, and our own script averages over energy, so counts and shares are approximate.", "A shell's centre is the mean energy of the middle 80% of its filled states, over all its element's atoms, and its marks are the means around their 10% and 90% points. Its count includes its share of the bonds, so a formally empty shell has one too.", "Energies are from the Fermi level, and states are counted down to −12 eV, or −17 for Hf 5d and Si 3p. A shell may have gaps between its marks, so its centre is a mean and needn't be a level. Weight in a distant band can pull a mark far out, and the centre too.", "Densities of states are of both spins, and are converged to about 5%, except beside narrow peaks and in dips. Those at the Fermi level are averaged over about 0.1 eV, so beside a steep edge they take in its tail.", "The rest of the states lies in shells that aren't named, such as most elements' outer s, or in no orbital, as between the atoms. Most metals' empty p shells aren't projected on, so their neighbours' counts and shares take in part of that weight.", "These states are calculated without spin–orbit coupling, which would split Hf 5d.", "The remaining notes are on the crystal's structure and ground state.", "r²SCAN puts the magnetic metals Cr, Fe and Co too low in energy beside many of their compounds, so one that has been made can seem unstable, most of all where that element is among its competing phases.", "r²SCAN can give a metal moments that are too large, or that the real one lacks, and can choose the wrong order."], "caution": "The crystal's structure or ground state is in some doubt; see the notes after the results.", "structure": {"cell": {"a": 3.817, "b": 9.865, "c": 12.755}, "sites": [["Hf", "4c", 0, 0.1334, 0.25], ["Hf", "8f", 0, 0.4238, 0.1164], ["Co", "8f", 0, 0.2796, 0.5805], ["Si", "4c", 0, 0.8334, 0.25], ["Si", "8f", 0, 0.1108, 0.0424]], "relaxed_in": "r²SCAN", "starting_structure": "a calculated one from the Materials Project"}, "values": {"filled_shells": {"Hf 5d": {"electrons_per_atom": 3.2, "centre_eV": -2.53, "lower_mark_eV": -7.0, "upper_mark_eV": -0.4}, "Co 3d": {"electrons_per_atom": 8.0, "centre_eV": -2.12, "lower_mark_eV": -3.9, "upper_mark_eV": -0.7}, "Si 3p": {"electrons_per_atom": 3.0, "centre_eV": -3.72, "lower_mark_eV": -6.6, "upper_mark_eV": -1.4}}, "states_at_the_fermi_level_per_eV_per_atom": 0.5, "mean_states_per_eV_per_atom_in_ranges_from_the_fermi_level": {"−1.5 to 0 eV": 0.8, "−0.3 to 0 eV": 0.65, "0 to 0.3 eV": 0.49, "0 to 1.5 eV": 0.45}, "shares_at_the_fermi_level_percent": {"Hf 5d": 48, "Co 3d": 38, "Si 3p": 9, "the rest": 6}, "states_at_the_fermi_level_per_eV_per_atom_of_its_element": {"Hf 5d": 0.64, "Co 3d": 0.76, "Si 3p": 0.12}}, "ground_state": {"method": "r²SCAN", "program": "our DFT code", "energy_above_hull_meV_per_atom": 11, "magnetic_order": "ferromagnetic", "kind_of_order_is_decided_in_this_method": false}, "notes_on_the_results": {"notes": ["Within 1.5 eV of the Fermi level the density of states, per eV and atom and averaged over about 0.1 eV, is highest (1.32) at the lower end of that range. Within 1.5 eV of the Fermi level it is lowest (0.40) at +0.60 eV.", "The remaining notes are on the crystal's structure and ground state.", "The magnetic order is undecided, since the lowest states are too close to rank with confidence."]}, "run_times": {"this_property": ["Our DFT code, r²SCAN single point with density of states (16 atoms, 300 k-points, 1,944-point k-mesh for the density of states, spin-polarised): 2.1 min on 16 vCPUs (AMD EPYC)."]}}